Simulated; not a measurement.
{"formula": "LaOBr", "space_group": "P4/nmm", "property": "the gap and the moments in a hybrid functional", "method": {"name": "a hybrid functional, starting from the crystal as relaxed in r²SCAN", "program": "dft", "settings": {"hybrid": "PBE0"}, "run_in": "PBE0", "as_run": ["The DFT code calculated the crystal as relaxed in r²SCAN, with no atom moved, in PBE0, which has 25% exact exchange at every range, with the rest of exchange and correlation from PBE."], "in_general": "Bands and any moments are made self-consistent in the hybrid from the ground state's magnetic order, with atoms held and without spin–orbit coupling. The less a crystal screens, the more exact exchange it needs. In our tests against 125 nonmagnetic solids' measured gaps, HSE06 was mostly nearer where PBE0 gave under 5 eV, which averaged 0.5 too wide. PBE0 was nearer above. Beyond 6.5 eV both fell short. The DFT code gives the levels and the moments, and our own scripts find the band edges among them."}, "notes": ["The DFT code calculated the crystal as relaxed in r²SCAN, with no atom moved, in PBE0, which has 25% exact exchange at every range, with the rest of exchange and correlation from PBE."], "values": {"band_gap_by_PBE0_in_eV": 6.02}, "structure": {"origin_choice": 2, "cell": {"a": 4.142, "c": 7.647}, "sites": [["La", "2c", 0.25, 0.25, 0.1572], ["O", "2a", 0.75, 0.25, 0], ["Br", "2c", 0.25, 0.25, 0.6427]], "relaxed_in": "r²SCAN", "starting_structure": "a measured one from the Crystallography Open Database"}, "notes_on_the_results": {"notes": ["Band gap (PBE0): 6.02 eV, direct, at Γ. r²SCAN's own gap is 4.29 eV, and direct."]}, "run_times": {"this_calculation": ["PBE0 single point with band energies (6 atoms, 75 k-points, bands at 2 k-points): 8 s on 16 vCPUs (AMD EPYC)."]}}